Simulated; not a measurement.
{"formula": "YMnAlO5", "space_group": "Pbam", "property": "relaxed structure and formation energy", "method": {"name": "r²SCAN+U (U = 1.7 eV on Mn)", "program": "dft", "known_error": "On oxides and halides with a U in our tests, it missed measured formation enthalpies by 0.03 eV per atom and volumes by 1% on average. Its competing phases and elements may have used any of our builds. Put on one zero, their energies agreed within 0.13 meV per atom in nine of ten, but about one magnetic run in fifty ended in another state."}, "notes": ["A learned potential took the relaxation's first steps, and DFT finished it. No distortion of lower symmetry was looked for, except any that an order of spins or orbitals brings, so the crystal may be unstable against one.", "The hull is built from a list of measured and predicted phases of these elements, in the same method. Most of those were relaxed by a learned potential and then loosely by DFT, which in a few left the potential's cell as it was.", "The energies of the metals with a U, and of O₂, F₂ and Cl₂, each have a shift that is fitted to measured formation enthalpies.", "A label such as O1 counts that element's sites, in the structure's order.", "The formation energy is relative to hcp Y (ferromagnetic in r²SCAN, unlike the real metal; the moments lower that metal by about 40 meV per Y atom), Mn's fitted energy, fcc Al and O₂'s fitted energy.", "Our list of phases has no other structure of this formula, so none was compared.", "Its gap is called direct or indirect in the zone of the magnetic cell, which is twice as large as the crystal's primitive cell and folds its bands.", "In our tests on oxides, the gap in r²SCAN with a U missed measured ones by 0.5 eV on average, and was about as often too wide as too narrow.", "r²SCAN+U can choose the wrong magnetic order, or give one to a crystal that really has none."], "structure": {"cell": {"a": 7.208, "b": 8.365, "c": 5.587}, "sites": [["Y", "4g", 0.1339, 0.331, 0], ["Mn", "4e", 0, 0, 0.2551], ["Al", "4h", 0.1067, 0.6419, 0.5], ["O", "4f", 0, 0.5, 0.2797], ["O", "4g", 0.1614, 0.0557, 0], ["O", "4h", 0.1587, 0.0704, 0.5], ["O", "8i", 0.1041, 0.791, 0.2521]], "relaxed_in": "r²SCAN+U (U = 1.7 eV on Mn)", "before_relaxation": {"source": "a guess, made by putting other elements into another crystal's structure, and relaxing or resizing it with learned potentials", "space_group": "Pbam", "cell": {"a": 7.201, "b": 8.342, "c": 5.584}, "sites": [["Y", "4g", 0.1337, 0.331, 0], ["Mn", "4e", 0, 0, 0.254], ["Al", "4h", 0.1072, 0.6417, 0.5], ["O", "4f", 0, 0.5, 0.2801], ["O", "4g", 0.1622, 0.0559, 0], ["O", "4h", 0.1575, 0.0704, 0.5], ["O", "8i", 0.1042, 0.7908, 0.2522]]}}, "values": {"formation_energy_eV_per_atom": -3.08, "energy_above_hull_meV_per_atom": 0, "band_gap_eV": 2.63, "gap_is_direct": false, "least_direct_gap_eV": 2.71, "density_g_per_cm3": 4.95, "volume_Å3_per_atom": 10.53, "magnetic_order": "antiferromagnetic", "kind_of_order_is_decided_in_this_method": true, "net_moment_μB_per_formula_unit": 0.0, "dimensions_of_bonding": 3, "is_polar": false, "nearest_neighbours_Å": {"Al–O": 1.79, "Mn–O": 1.88, "Y–O": 2.31}, "neighbours": {"Y": "8 O at 2.31 to 2.44 Å", "Mn": "6 O (2 at 1.88 and 4 at 1.90 Å) [MnO₆ octahedron, angles 83 to 96°]", "Al": "5 O (1 at 1.79, 2 at 1.86 and 2 at 1.88 Å) [AlO₅ square pyramid]", "O1": "2 Al at 1.88 Å (98° apart) and 2 Y at 2.32 Å", "O2": "2 Mn at 1.90 Å (97° apart) and 2 Y at 2.31 and 2.39 Å", "O3": "1 Al at 1.79 Å and 2 Mn at 1.88 Å", "O4": "1 Al at 1.86 Å, 1 Mn at 1.90 Å (Al–O–Mn 128°) and 2 Y at 2.38 and 2.44 Å"}, "shortest_distances_of_other_pairs_Å": {"Mn–Mn": 2.74, "Al–Al": 2.83, "Y–Mn": 3.26, "Y–Al": 3.3, "Mn–Al": 3.36, "Y–Y": 3.42}, "lowest_mixture_of_other_formulas": [{"formula": "Y2Mn2O7", "space_group": "Fd-3m", "share_of_atoms": 0.688, "formation_energy_eV_per_atom": -2.906, "structure_is_from": "the Materials Project"}, {"formula": "Al2O3", "space_group": "R-3c", "share_of_atoms": 0.312, "formation_energy_eV_per_atom": -3.397, "structure_is_from": "the Materials Project"}], "energy_above_that_mixture_meV_per_atom": -20}, "notes_on_the_results": {"notes": ["Through its 8 O, Y shares edges with 3 Y, 4 Mn and 2 Al, and corners with 2 Y and 4 Al. Through its 6 O, Mn shares edges with 4 Y and 2 Mn, and corners with 4 Al. Through its 5 O, Al shares edges with 2 Y and 1 Al, and corners with 4 Y and 4 Mn.", "The relaxed crystal is itself among the listed phases, one built by analogy with a form of YMnGaO₅.", "Occupations of the d shells' natural orbitals, out of 1 for each spin, with U = 1.7 eV on Mn: Mn, majority 1.00, 0.99 × 2, 0.49, 0.47 and minority 0.34, 0.33, 0.13 × 2, 0.11."]}, "run_times": {"relaxation_and_ground_state": ["The learned potential PET-OMat, first guess at the structure, which DFT may not use (32 atoms): 12 s on 4 vCPUs (AMD EPYC).", "r²SCAN+U single point, 6 runs (32 atoms, spin-polarised): from 22 s to 33 s (both of those: 24 k-points, light settings) on 4 vCPUs (AMD EPYC), summing to 2.7 min.", "r²SCAN+U single point, 19 runs (spin-polarised): from 9 s (32 atoms, 24 k-points, light settings) to 70 s (64 atoms, 64 k-points) on 16 vCPUs (AMD EPYC), summing to 8.3 min.", "r²SCAN+U relaxation, 3 runs (spin-polarised, 5 steps): from 14 s (32 atoms, 24 k-points) to 51 s (64 atoms, 16 k-points) on 16 vCPUs (AMD EPYC), summing to 90 s.", "r²SCAN+U single point (32 atoms, 24 k-points, light settings): 32 s on 4 vCPUs (AMD EPYC).", "r²SCAN+U single point with band energies, 3 runs (64 atoms, 64 k-points, spin-polarised): from 1.7 min (bands at 10 k-points) to 1.9 min (bands at 33 k-points) on 16 vCPUs (AMD EPYC), summing to 5.5 min.", "Together these used 4.3 vCPU-hours."]}}